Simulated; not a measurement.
{"formula": "Na2BaPbO4", "space_group": "I-42m", "property": "refractive index and optical absorption", "method": {"name": "r²SCAN by independent particles, moved to HSE06's gap, without excitons, local fields, phonons or spin–orbit coupling", "program": "dft", "known_error": "In our tests on 54 crystals with direct gaps over 1.2 eV, it missed the refractive index measured below the gap by 3% on average, while Abbe numbers were about a quarter too high, and absorption near the edge was often only half the measured."}, "notes": ["If p, d or f levels of Pb form a band edge, spin–orbit coupling mixes them, which can shrink the spread between polarisations.", "The onsets share the error of HSE06's gap. In our tests on 150 semiconductors to which it gave 1 to 4 eV, HSE06 missed the measured gap by 0.3 eV on average, and was up to about 1 eV too narrow in ionic ones.", "The remaining notes are on the crystal's structure and ground state.", "The gap in r²SCAN is typically 20 to 30% too narrow, by our tests."], "structure": {"cell": {"a": 5.997, "c": 7.369}, "sites": [["Na", "4d", 0, 0.5, 0.25], ["Ba", "2a", 0, 0, 0], ["Pb", "2b", 0, 0, 0.5], ["O", "8i", 0.2065, 0.2065, 0.3473]], "relaxed_in": "r²SCAN", "starting_structure": "a calculated one from the Alexandria database"}, "values": {"refractive_index_at_long_wavelengths": 1.92, "electronic_permittivity": 3.68, "refractive_index_at_589_nm": 2.01, "refractive_index_at_589_nm_by_polarisation": {"across c": 2.01, "along c": 2.0}, "birefringence_at_long_wavelengths": 0.012, "birefringence_at_589_nm": 0.004, "abbe_number": 12, "onset_of_direct_absorption_at_1_per_μm_eV": 3.11, "onset_above_band_gap_eV": 0.02, "onset_of_direct_absorption_at_10_per_μm_eV": 3.47, "direct_absorption_at_589_nm_per_μm": 0, "efficiency_of_an_ideal_solar_cell_0.5_μm_thick_by_direct_absorption_percent": 3.4}, "ground_state": {"method": "r²SCAN", "program": "dft", "energy_above_hull_meV_per_atom": 48, "magnetic_order": "none"}, "notes_on_the_results": {"notes": ["Every transition is moved up by 0.99 eV, which makes the least direct gap 3.09 eV, as in HSE06. That is also its band gap.", "The transition across r²SCAN's least direct gap, at Γ, is allowed: its Kane energy 2|p|²/m is 1.2 eV, as a mean over polarisations (0.00 across c and 3.7 along c). Another strong transition lies only 0.12 eV higher, and isn't counted.", "Some polarisation reaches 1 per μm at 3.09 eV, and at 3.20 eV all of them do, a spread of 0.12 eV. By axis, it is first reached at 3.20 eV across c and 3.09 eV along c.", "Up to 10 eV, the mean ε₂, smoothed, has peaks of 4.2 at 4.6 eV, 2.4 at 6.4 eV, 4.4 at 8.3 eV and 3.7 at 9.3 eV.", "Sunlight (AM1.5G) offers 1.4 mA/cm² above the band gap of 3.08 eV, of which a film 500 nm thick on a mirror, with no reflection at its front, absorbs 1.3. With only the radiative loss of a perfect absorber with that gap, a film's efficiency would be 3.4%."]}, "run_times": {"this_property": ["HSE06 single point with band energies (8 atoms, 75 k-points, bands at 2 k-points): 27 s on 16 vCPUs (AMD EPYC).", "r²SCAN single point with independent-particle optics, 2 runs (8 atoms, 5×5×5 k-mesh): 10 s (1 k-point for the optics, 18 empty bands) and 85 s (33 empty bands) on 4 vCPUs (Intel Xeon).", "Together these used 14 vCPU-minutes."]}}